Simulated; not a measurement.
{"material": "amorphous SiO₂/largely crystalline HfO₂ with an oxide layer of 75% Nb and 25% Mo", "family": "dipole layers between amorphous silica and largely crystalline hafnia", "design": {"dopant": "Mo", "codopant": "Nb", "share": 75}, "added_cations_1e14_per_cm2": {"Mo": 1.81, "Nb": 5.44}, "method": "Learned potentials made this structure. NEP89 quenched the two films, and PET-MAD relaxed them, and then, with every mass set to 25 u, melted the middle of the stack at 5000 K, held it at 3200 K for 4.5 ps, cooled it to 1400 K in 9 ps and then to 100 K, and relaxed it. r²SCAN at 500 eV (PAW, Γ point, dipole correction) then relaxed it for up to 12 steps, towards 0.12 eV/Å. Atoms tagged 0 stayed where the potentials put them, and those tagged 2 moved as one body. The undoped stacks' and crystalline oxides' values were calculated beforehand in the DFT code, with the same PAW files. A threshold shift is the vacuum step of a blank, which is the same stack with a layer of HfO₂, less this stack's.", "check_against_measurements": "This method missed its check: for six elements, differences between mean shifts were 0.32 V off, where 0.25 was allowed and predicting no change gives 0.44. That supports a large change's direction, and not its size. The other quantities are unchecked. No measured shift was compared for Mo. No measured shift was compared for Nb.", "limits": "There is no silicon channel, gate metal or fixed charge, and the layer was put at the interface by hand. The potentials have no explicit long-range electrostatics. PET-MAD's energies favour large dipoles more than r²SCAN's do, so it probably exaggerates differences between layers. The slab's free faces can set its gap. The melt's height is fixed by an assumed volume for each oxide, which the added thickness mostly repeats.", "note": "This is one small glass. Its step scatters from glass to glass by 0.6 to 1.2 V, depending on the layer, so only the mean of many is a prediction. A state's shares are as the DFT code divides it among the atoms, and another division would give other shares.", "zero_of_the_shifts": "The blank only adds HfO₂ to HfO₂, which should shift nothing, yet its vacuum step lies 0.26 ± 0.05 V from that of the stack with no layer, for an unknown cause. So the zero of these shifts is unsure by about that much, and those from the blank were mostly more negative than the measured ones. This layer's mean shift is negative from the blank and positive from the stack with no layer, so the calculation doesn't show which way it moves a threshold.", "threshold_shift_of_all_cells_V": {"mean": -0.178, "standard_error": 0.065, "cells": 124, "mean_from_the_stack_with_no_layer": 0.084}, "r2SCAN": {"vacuum_step_hafnia_less_silica_eV": -1.387, "slab_gap_eV": 2.254, "highest_filled_state_shares": {"Si": 0.0, "O": 0.95, "Hf": 0.05, "Nb": 0.0, "Mo": 0.0}, "lowest_empty_state_shares": {"Si": 0.01, "O": 0.38, "Hf": 0.02, "Nb": 0.03, "Mo": 0.56}, "threshold_shift_V": -0.545, "largest_force_left_eV_per_angstrom": 0.104, "dopants": {"Mo": {"effective_coordination_number": 4.23, "oxygen_bond_angstrom": 1.81, "share_of_its_oxygens_on_Si": 0.2, "share_of_its_oxygens_on_Hf": 0.5}, "Nb": {"effective_coordination_number": 4.8, "oxygen_bond_angstrom": 1.928, "share_of_its_oxygens_on_Si": 0.23, "share_of_its_oxygens_on_Hf": 0.58}}, "Si_O_Si_bridges": 43, "oxygens_on_one_Si": 10, "O_O_bonds": 0}, "structure_from_the_learned_potentials": {"cell_angstrom": [10.5, 10.5, 30.0], "elements": "Si O O O O Si Si O O O Si O Si O O Si Si O Si Si O O O O O O O Si O O Si O O O O O O O Si O Si Si O O Si O Si O O O O Si O O O O Si O O O Si O O Si O O Si O O Si Si Si O Hf Hf O O O O O O O O Hf O Hf O O O O O Hf O Hf O Hf O O O O O Hf Hf O O Hf Hf O O O O O Hf Hf O O O O Hf Hf O O O O Hf Hf O O O O Hf Hf O O Hf Hf O Hf Hf O O O Hf O Nb O O Nb O Mo Nb O O O O O O Nb Nb O O Nb O O O O O O O O Mo O O", "tags": "00000101101101110010101010110010110000110110010101101101111000011010010022122212111111222121212112212111221211122211112212211211122222211221221111111111111111111111111111111", "positions_angstrom": [[2.89, 8.423, 5.848], [7.888, 6.806, 6.197], [8.286, 2.009, 7.175], [9.665, 8.575, 5.7], [4.387, 8.602, 5.273], [5.048, 10.259, 12.582], [6.776, 9.222, 8.73], [4.25, 3.991, 9.439], [8.831, 6.409, 14.628], [8.072, 8.752, 7.866], [0.673, 0.024, 12.515], [9.808, 4.691, 10.732], [1.938, 3.24, 6.916], [6.875, 0.087, 9.534], [7.703, 2.383, 17.733], [8.995, 5.872, 9.982], [1.843, 8.073, 8.39], [3.144, 2.26, 6.436], [5.338, 8.707, 15.357], [1.388, 6.0, 6.39], [5.841, 2.22, 10.597], [4.971, 0.527, 5.683], [2.105, 9.834, 12.272], [1.742, 9.541, 5.491], [7.497, 5.921, 10.611], [8.966, 5.626, 8.385], [9.754, 7.286, 10.358], [6.728, 7.258, 11.125], [0.643, 9.047, 7.848], [0.4, 2.81, 6.611], [9.753, 0.847, 10.13], [2.182, 4.626, 6.153], [1.871, 4.951, 10.69], [0.692, 0.94, 13.833], [7.006, 9.18, 5.438], [5.868, 2.868, 6.128], [1.496, 6.551, 7.922], [10.315, 5.756, 6.093], [2.895, 8.854, 11.293], [6.286, 8.041, 9.757], [8.16, 8.385, 6.272], [6.955, 1.067, 10.799], [6.516, 0.308, 12.173], [10.125, 0.452, 6.221], [8.85, 5.644, 6.761], [5.438, 3.261, 13.17], [0.329, 9.528, 6.311], [2.189, 8.494, 9.897], [4.987, 1.571, 8.187], [0.438, 6.181, 12.622], [2.969, 7.416, 12.023], [9.874, 1.693, 7.192], [9.318, 9.783, 10.084], [8.461, 1.656, 10.732], [2.157, 7.042, 5.413], [7.835, 8.247, 11.817], [9.292, 8.609, 11.199], [0.426, 0.99, 11.22], [5.428, 2.77, 16.349], [5.635, 9.435, 7.603], [4.702, 1.822, 6.594], [6.578, 3.609, 8.489], [3.113, 8.473, 7.465], [0.594, 4.816, 11.713], [10.153, 9.232, 12.428], [1.97, 3.516, 8.5], [2.719, 3.786, 9.951], [10.328, 1.296, 8.677], [8.047, 4.34, 6.297], [5.364, 2.839, 9.19], [7.188, 3.207, 7.019], [5.518, 9.542, 5.99], [3.497, 2.028, 22.899], [10.496, 0.558, 24.292], [0.061, 4.734, 17.23], [6.992, 2.028, 22.904], [5.241, 4.515, 24.669], [5.247, 6.956, 24.72], [8.949, 5.828, 20.901], [5.248, 9.765, 24.665], [3.598, 4.977, 13.135], [4.999, 8.647, 21.07], [8.966, 3.202, 21.072], [5.453, 0.424, 20.944], [7.235, 0.971, 20.252], [0.194, 4.61, 20.566], [10.493, 4.556, 22.712], [10.491, 7.279, 22.907], [0.002, 9.807, 22.708], [3.462, 7.701, 18.405], [1.749, 9.762, 24.663], [7.779, 6.66, 16.254], [3.494, 4.556, 22.714], [3.493, 3.948, 20.356], [10.494, 2.03, 22.906], [6.917, 5.501, 20.653], [2.236, 5.633, 20.427], [3.494, 7.277, 22.909], [8.742, 4.515, 24.668], [9.917, 0.937, 19.646], [6.999, 7.275, 22.901], [3.432, 9.989, 17.956], [3.511, 7.291, 20.434], [8.939, 7.837, 17.345], [1.748, 1.704, 24.716], [3.497, 0.558, 24.29], [0.98, 1.655, 18.289], [8.74, 6.96, 24.727], [4.743, 0.22, 19.231], [2.031, 8.931, 16.732], [10.249, 3.326, 18.844], [3.5, 9.802, 22.709], [6.995, 5.809, 24.296], [8.743, 3.145, 23.194], [2.98, 5.165, 16.798], [4.505, 7.236, 15.346], [6.837, 8.274, 15.58], [1.685, 3.232, 21.114], [6.993, 0.56, 24.295], [8.744, 8.395, 23.192], [2.437, 3.165, 18.704], [1.742, 4.512, 24.668], [8.748, 9.768, 24.66], [1.876, 0.14, 19.323], [0.364, 9.732, 20.522], [1.744, 8.393, 23.192], [7.192, 6.848, 19.261], [8.667, 4.908, 17.028], [10.409, 8.47, 15.051], [5.242, 1.708, 24.722], [5.244, 3.147, 23.194], [5.247, 8.393, 23.193], [1.738, 6.954, 24.722], [6.995, 9.805, 22.711], [10.49, 5.808, 24.297], [3.377, 3.1, 16.86], [1.852, 8.42, 21.072], [1.745, 3.146, 23.192], [3.492, 5.807, 24.299], [4.76, 3.761, 18.436], [8.742, 1.708, 24.721], [6.996, 4.553, 22.713], [9.129, 7.298, 19.437], [4.85, 5.66, 20.588], [0.205, 6.618, 14.437], [10.473, 0.292, 17.03], [2.814, 1.19, 17.113], [0.102, 8.976, 16.858], [0.845, 6.702, 16.682], [6.39, 3.724, 17.53], [2.76, 6.971, 16.568], [4.382, 9.525, 11.279], [3.018, 2.926, 14.658], [0.047, 5.855, 18.96], [4.103, 0.995, 13.044], [2.272, 6.986, 14.589], [4.716, 9.648, 16.461], [0.37, 2.774, 14.506], [8.43, 2.189, 19.574], [5.047, 9.187, 13.804], [0.424, 4.843, 15.104], [3.988, 6.672, 13.366], [3.02, 2.805, 11.284], [6.232, 5.326, 16.741], [9.185, 2.709, 14.707], [7.08, 3.952, 19.426], [0.991, 2.918, 16.51], [9.13, 8.64, 20.942], [0.155, 8.655, 18.857], [0.713, 3.584, 12.748], [3.834, 2.825, 13.036], [5.603, 6.874, 12.247], [4.947, 2.537, 21.059]]}, "structure_after_r2SCAN": {"cell_angstrom": [10.5, 10.5, 30.0], "elements": "Si O O O O Si Si O O O Si O Si O O Si Si O Si Si O O O O O O O Si O O Si O O O O O O O Si O Si Si O O Si O Si O O O O Si O O O O Si O O O Si O O Si O O Si O O Si Si Si O Hf Hf O O O O O O O O Hf O Hf O O O O O Hf O Hf O Hf O O O O O Hf Hf O O Hf Hf O O O O O Hf Hf O O O O Hf Hf O O O O Hf Hf O O O O Hf Hf O O Hf Hf O Hf Hf O O O Hf O Nb O O Nb O Mo Nb O O O O O O Nb Nb O O Nb O O O O O O O O Mo O O", "tags": "00000101101101110010101010110010110000110110010101101101111000011010010022122212111111222121212112212111221211122211112212211211122222211221221111111111111111111111111111111", "positions_angstrom": [[2.89, 8.423, 5.848], [7.888, 6.806, 6.197], [8.286, 2.009, 7.175], [9.665, 8.575, 5.7], [4.387, 8.602, 5.273], [5.228, 10.132, 12.518], [6.776, 9.222, 8.73], [4.279, 3.977, 9.427], [9.064, 6.158, 14.752], [8.072, 8.752, 7.866], [0.786, -0.113, 12.463], [9.857, 4.599, 10.655], [1.938, 3.24, 6.916], [6.921, 0.111, 9.48], [8.049, 1.888, 17.402], [9.057, 5.819, 9.967], [1.843, 8.073, 8.39], [3.144, 2.26, 6.436], [5.676, 8.429, 15.189], [1.388, 6.0, 6.39], [5.906, 2.201, 10.584], [4.971, 0.527, 5.683], [2.226, 9.691, 12.299], [1.742, 9.541, 5.491], [7.564, 5.862, 10.59], [8.966, 5.626, 8.385], [9.828, 7.223, 10.334], [6.81, 7.204, 11.084], [0.643, 9.047, 7.848], [0.4, 2.81, 6.611], [9.819, 0.784, 10.122], [2.182, 4.626, 6.153], [1.926, 4.856, 10.692], [0.768, 0.795, 13.779], [7.006, 9.18, 5.438], [5.868, 2.868, 6.128], [1.496, 6.551, 7.922], [10.315, 5.756, 6.093], [2.999, 8.77, 11.251], [6.34, 8.025, 9.752], [8.16, 8.385, 6.272], [7.046, 1.064, 10.759], [6.661, 0.247, 12.104], [10.125, 0.452, 6.221], [8.85, 5.644, 6.761], [5.625, 3.139, 13.06], [0.329, 9.528, 6.311], [2.201, 8.529, 9.88], [4.987, 1.571, 8.187], [0.484, 6.038, 12.569], [3.091, 7.275, 11.848], [9.874, 1.693, 7.192], [9.331, 9.736, 10.066], [8.556, 1.634, 10.728], [2.157, 7.042, 5.413], [7.91, 8.174, 11.798], [9.353, 8.545, 11.159], [0.545, 0.844, 11.162], [5.597, 2.284, 16.008], [5.635, 9.435, 7.603], [4.702, 1.822, 6.594], [6.578, 3.609, 8.489], [3.113, 8.473, 7.465], [0.625, 4.687, 11.66], [10.249, 9.127, 12.367], [1.97, 3.516, 8.5], [2.76, 3.712, 9.929], [10.328, 1.296, 8.677], [8.047, 4.34, 6.297], [5.386, 2.822, 9.189], [7.188, 3.207, 7.019], [5.518, 9.542, 5.99], [3.987, 1.523, 22.616], [10.986, 0.053, 24.009], [0.813, 4.523, 17.141], [7.482, 1.522, 22.62], [5.732, 4.01, 24.386], [5.737, 6.451, 24.436], [9.418, 5.334, 20.495], [5.738, 9.26, 24.382], [3.697, 4.753, 12.845], [5.503, 8.158, 20.794], [9.355, 2.741, 20.834], [5.947, -0.019, 20.721], [7.685, 0.53, 19.949], [0.736, 4.177, 20.334], [10.983, 4.051, 22.428], [10.981, 6.774, 22.623], [0.492, 9.302, 22.424], [3.848, 7.417, 18.192], [2.239, 9.257, 24.38], [8.044, 6.403, 16.487], [3.984, 4.051, 22.43], [3.976, 3.538, 20.113], [10.984, 1.525, 22.622], [7.406, 5.041, 20.274], [2.785, 5.181, 20.375], [3.985, 6.772, 22.626], [9.232, 4.01, 24.384], [10.35, 0.554, 19.476], [7.489, 6.77, 22.617], [3.803, 9.688, 17.807], [3.986, 6.876, 20.201], [9.226, 7.894, 17.215], [2.239, 1.198, 24.432], [3.987, 0.052, 24.007], [1.384, 1.368, 18.17], [9.231, 6.455, 24.443], [5.196, -0.179, 19.03], [2.403, 8.716, 16.512], [10.572, 3.004, 18.622], [3.991, 9.297, 22.425], [7.485, 5.304, 24.013], [9.233, 2.64, 22.911], [3.123, 4.96, 16.63], [4.756, 7.0, 15.126], [7.116, 7.881, 15.489], [2.166, 2.711, 20.821], [7.484, 0.055, 24.011], [9.234, 7.89, 22.908], [2.633, 3.106, 18.428], [2.232, 4.007, 24.384], [9.239, 9.263, 24.376], [2.302, -0.169, 19.178], [0.807, 9.3, 20.282], [2.234, 7.888, 22.908], [7.673, 6.352, 18.774], [9.489, 5.199, 17.242], [10.719, 8.327, 14.862], [5.732, 1.203, 24.438], [5.734, 2.642, 22.911], [5.738, 7.888, 22.909], [2.228, 6.449, 24.438], [7.485, 9.3, 22.428], [10.98, 5.303, 24.014], [3.612, 2.844, 16.595], [2.33, 7.989, 20.8], [2.235, 2.64, 22.908], [3.982, 5.302, 24.016], [5.056, 3.295, 18.182], [9.233, 1.203, 24.438], [7.486, 4.048, 22.429], [9.729, 6.811, 19.052], [5.353, 5.23, 20.267], [0.34, 6.421, 14.402], [10.842, 0.112, 16.875], [3.202, 0.952, 17.039], [0.4, 8.796, 16.668], [1.137, 6.593, 16.481], [6.656, 3.036, 17.232], [3.071, 6.83, 16.36], [4.494, 9.424, 11.237], [3.2, 2.798, 14.472], [0.889, 5.582, 18.899], [4.26, 0.854, 12.966], [2.498, 6.769, 14.409], [5.073, 9.356, 16.32], [0.496, 2.627, 14.426], [8.858, 1.797, 19.321], [5.377, 9.063, 13.712], [0.762, 4.63, 15.016], [4.059, 6.447, 13.18], [3.086, 2.643, 11.175], [6.924, 4.609, 16.488], [9.332, 2.632, 14.772], [7.462, 3.442, 19.136], [1.366, 2.616, 16.315], [9.63, 8.101, 20.628], [0.7, 8.268, 18.591], [0.702, 3.418, 12.642], [4.029, 2.685, 12.875], [5.694, 6.769, 12.176], [5.428, 2.082, 20.795]]}, "run_times": ["melt and quench of 2 cells with the learned potential PET-MAD, 64 runs (173 atoms): 2,499 to 8,274 s each on 4 vCPUs (AMD EPYC, Intel Xeon).", "r²SCAN relaxation, 127 runs (173 atoms): 129 to 1,338 s each on 16 vCPUs (AMD EPYC, Intel Xeon).", "HSE06 single point, 4 runs (173 atoms): 445 to 1,099 s each on 16 vCPUs (AMD EPYC, Intel Xeon)."]}